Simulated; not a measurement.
{"formula": "BaEr2O4", "space_group": "Pnma", "property": "elastic stiffness", "method": {"name": "r²SCAN, from the stresses under strains of about 1% with the atoms relaxed, at 0 K", "program": "our DFT code", "known_error": "In our tests of r²SCAN on semiconductors and insulators without moments, the bulk modulus was typically 6% from the measured one (167 crystals), and the shear modulus 4%, mostly too high (57)."}, "notes": ["The constants are the independent ones, in Voigt's notation, with x along a and y in the plane of a and b.", "The first three moduli are a polycrystal's, as Hill's means of Reuss's and Voigt's bounds, and they give the sound speeds and the Debye temperature. The hydrostatic bulk modulus is a single crystal's, in the limit of zero pressure. The minimum conductivity is Cahill's estimate of what vibrations alone would carry in the same solid fully disordered, at high temperature, and isn't the crystal's.", "An elastically stable crystal can still have unstable vibrations.", "With 4f held in the core, any softening from those electrons' order or their response to a strain is left out. In our tests on 19 such crystals of trivalent lanthanides, eight of them elements, the bulk modulus was typically 4% from the measured one.", "The remaining notes are on the crystal's structure and ground state.", "Er is calculated as trivalent, with its 4f electrons held in the core, so their moment and levels are left out. Its PAW file is pslibrary's, regenerated with an added f projector that was set by agreement with VASP.", "The gap in r²SCAN is usually too narrow, but the 4f levels that are left out, above all Pr's and Tb's, can really lie inside a wide gap, and make the real one narrower still."], "caution": "The crystal's structure or ground state is in some doubt; see the notes after the results.", "values": {"bulk_modulus_GPa": 133, "shear_modulus_GPa": 68.5, "young_modulus_GPa": 175, "poisson_ratio": 0.28, "elastically_stable": true, "elastic_constants_GPa": {"C11": 208, "C12": 74.3, "C13": 86.4, "C22": 278, "C23": 90.9, "C33": 218, "C44": 67.3, "C55": 66.5, "C66": 61.5}, "density_g_per_cm3": 8.4, "hydrostatic_bulk_modulus_GPa": 132, "bulk_modulus_bounds_GPa": [132, 134], "shear_modulus_bounds_GPa": [67.9, 69.2], "universal_anisotropy_index": 0.11, "bulk_over_shear_modulus": 1.94, "young_moduli_along_x_y_z_GPa": [167, 232, 167], "linear_compressibilities_along_x_y_z_per_TPa": [3.05, 1.94, 2.57], "longitudinal_sound_speed_km_per_s": 5.17, "transverse_sound_speed_km_per_s": 2.86, "mean_sound_speed_km_per_s": 3.18, "debye_temperature_K": 383, "minimum_lattice_thermal_conductivity_W_per_m_K": 0.99}, "structure": {"cell": {"a": 10.34, "b": 3.412, "c": 12.002}, "sites": [["Ba", "4c", 0.2467, 0.25, 0.1495], ["Er", "4c", 0.073, 0.25, 0.3892], ["Er", "4c", 0.078, 0.25, 0.8916], ["O", "4c", 0.0698, 0.25, 0.574], ["O", "4c", 0.2906, 0.25, 0.8437], ["O", "4c", 0.3857, 0.25, 0.5179], ["O", "4c", 0.4811, 0.25, 0.2828]], "relaxed_in": "r²SCAN", "starting_structure": "a calculated one from the Materials Project"}, "ground_state": {"method": "r²SCAN", "program": "our DFT code", "energy_above_hull_meV_per_atom": 0, "magnetic_order_without_4f_moments": "none"}, "notes_on_the_results": {"notes": ["The remaining notes are on the crystal's structure and ground state.", "Learned potentials relaxed some other structures of this formula and put them higher, and DFT didn't calculate them, so one may still be lower."]}, "run_times": {"this_property": ["Our DFT code, r²SCAN relaxation in a fixed cell for the elastic constants, 7 runs (28 atoms, 60 k-points): from 17 s (3 steps) to 34 s (5 steps) on 16 vCPUs (AMD EPYC), summing to 3.3 min."]}}